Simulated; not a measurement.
{"formula": "NaPb2ScO6", "space_group": "R3", "property": "relaxed structure and formation energy", "method": {"name": "r²SCAN", "program": "dft", "known_error": "On oxides and halides in our tests, it missed measured formation enthalpies by 0.07 eV per atom and volumes by 1% on average. Its competing phases and elements may have used any of our builds. Put on one zero, their energies agreed within 0.13 meV per atom in nine of ten, but about one magnetic run in fifty ended in another state."}, "notes": ["A learned potential took the relaxation's first steps, and DFT finished it. No distortion of lower symmetry was looked for, except any that an order of spins or orbitals brings, so the crystal may be unstable against one.", "The values with spin–orbit coupling rest on a further run, with no atom moved. All the others leave it out. In our tests on four compounds of Pb, formation energies lay 0.12 eV per atom below measured enthalpies on average without the coupling, and 0.03 below with it.", "The hull is built from a list of measured and predicted phases of these elements, in the same method. Most of those were relaxed by a learned potential and then loosely by DFT, which in a few left the potential's cell as it was.", "In our tests the cohesive energies of 22 transition metals missed by 0.4 eV per atom on average, and a compound carries its elements' errors in proportion.", "Without spin–orbit coupling, which lowers free atoms of Tl, Pb, Bi and Po, the cohesive energy is too high.", "A label such as Pb1 counts that element's sites, in the structure's order.", "The formation energy is relative to bcc Na, fcc Pb, hcp Sc (ferromagnetic in r²SCAN, unlike the real metal; the moments lower that metal by about 40 meV per Sc atom) and O₂ molecules.", "Our list of phases has no other structure of this formula, so none was compared.", "The gap in r²SCAN is typically 20 to 30% too narrow, by our tests."], "values": {"formation_energy_eV_per_atom": -1.814, "energy_above_hull_meV_per_atom": 32, "cohesive_energy_eV_per_atom": 4.59, "band_gap_eV": 1.31, "gap_is_direct": false, "least_direct_gap_eV": 1.42, "density_g_per_cm3": 7.23, "volume_Å3_per_atom": 13.28, "magnetic_order": "none", "formation_energy_with_spin_orbit_eV_per_atom": -1.764, "band_gap_with_spin_orbit_eV": 1.32, "least_direct_gap_with_spin_orbit_eV": 1.42, "dimensions_of_bonding": 3, "is_polar": true, "nearest_neighbours_Å": {"Sc–O": 2.09, "Pb–O": 2.13, "Na–O": 2.28}, "neighbours": {"Na": "6 O (3 at 2.28 and 3 at 2.48 Å) [NaO₆ octahedron, angles 75 to 108°]", "Pb1": "6 O (3 at 2.13 and 3 at 2.28 Å) [PbO₆ octahedron, angles 79 to 104°]", "Pb2": "6 O (3 at 2.16 and 3 at 2.24 Å) [PbO₆ octahedron, angles 74 to 102°]", "Sc": "6 O (3 at 2.09 and 3 at 2.16 Å) [ScO₆ octahedron, angles 77 to 105°]", "O1": "1 Sc at 2.09 Å, 2 Pb at 2.16 and 2.28 Å and 1 Na at 2.48 Å", "O2": "2 Pb at 2.13 and 2.24 Å, 1 Sc at 2.16 Å and 1 Na at 2.28 Å"}, "shortest_distances_of_other_pairs_Å": {"Pb–Sc": 3.11, "Na–Pb": 3.22, "Na–Sc": 3.96}, "lowest_mixture_of_other_formulas": [{"formula": "PbO2", "space_group": "P4_2/mnm", "share_of_atoms": 0.45, "formation_energy_eV_per_atom": -0.964, "structure_is_from": "the Materials Project"}, {"formula": "Na2PbO3", "space_group": "C2/c", "share_of_atoms": 0.3, "formation_energy_eV_per_atom": -1.494, "structure_is_from": "the Materials Project"}, {"formula": "Sc2O3", "space_group": "Ia-3", "share_of_atoms": 0.25, "formation_energy_eV_per_atom": -3.857, "structure_is_from": "the Materials Project"}], "energy_above_that_mixture_meV_per_atom": 32}, "structure": {"cell": {"a": 5.586, "c": 14.742}, "sites": [["Na", "3a", 0, 0, 0], ["Pb", "3a", 0, 0, 0.2184], ["Pb", "3a", 0, 0, 0.7211], ["Sc", "3a", 0, 0, 0.5104], ["O", "9b", 0.0024, 0.3141, 0.1195], ["O", "9b", 0.0682, 0.6932, 0.2784]], "relaxed_in": "r²SCAN", "before_relaxation": {"source": "a calculated one from the Alexandria database", "space_group": "R3", "cell": {"a": 5.663, "c": 14.986}, "sites": [["Na", "3a", 0, 0, 0], ["Pb", "3a", 0, 0, 0.2189], ["Pb", "3a", 0, 0, 0.7221], ["Sc", "3a", 0, 0, 0.5115], ["O", "9b", 0.0047, 0.3164, 0.1203], ["O", "9b", 0.0693, 0.6925, 0.2785]]}}, "notes_on_the_results": {"notes": ["Through its 6 O, Na shares a face with 1 Pb, edges with 3 Pb, and corners with 3 Pb and 6 Sc. Through its 6 O, Pb1 shares a face with 1 Na, edges with 3 Sc, and corners with 3 Na and 6 Pb (Pb–O–Pb 131 to 138°). Through its 6 O, Pb2 shares a face with 1 Sc, edges with 3 Na, and corners with 6 Pb (Pb–O–Pb 131 to 138°) and 3 Sc. Through its 6 O, Sc shares a face with 1 Pb, edges with 3 Pb, and corners with 6 Na and 3 Pb.", "No moments survive from a start with parallel spins.", "The band gap is indirect, from a point near k = (0.56, −0.39, 1.11) to Γ. The least direct gap lies at Γ. Here k is in the reciprocal axes of the conventional cell."]}, "run_times": {"relaxation_and_ground_state": ["The learned potential PET-MAD, first guess at the structure, which DFT may not use (10 atoms): 13 s on 4 vCPUs (Intel Xeon).", "r²SCAN single point, 3 runs (10 atoms): from 9 s (4×4×4 k-mesh) to 21 s (7×7×7 k-mesh) on 4 vCPUs (Intel Xeon), summing to 42 s.", "r²SCAN relaxation (10 atoms, 4×4×4 k-mesh, 5 steps): 8 s on 4 vCPUs (Intel Xeon).", "r²SCAN single point with band energies, 2 runs (10 atoms, 4×4×4 k-mesh): 8 s (bands at 22 k-points) and 20 s (bands at 89 k-points) on 4 vCPUs (Intel Xeon).", "r²SCAN+SOC single point with band energies (10 atoms, 4×4×4 k-mesh, bands at 10 k-points): 8 s on 16 vCPUs (Intel Xeon).", "Together these used 8.2 vCPU-minutes."]}}